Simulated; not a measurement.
{"formula": "RbNiRhCl6", "space_group": "P312", "property": "refractive index and optical absorption", "method": {"name": "r²SCAN+U+rVV10 by independent particles, moved to HSE06's gap, without excitons, local fields, phonons or spin–orbit coupling", "program": "dft", "known_error": "We have no test on magnets, and in our tests on 54 other crystals with direct gaps over 1.2 eV, it missed the refractive index measured below the gap by 3% on average."}, "notes": ["In a magnet one shift for all transitions is crude, and those within an ion's own shell, which colour many such crystals, are missing.", "The onsets share the error of HSE06's gap. In our tests on 44 magnetic insulators of 3d metals, HSE06 missed the measured gap, mostly an edge of absorption, by 0.7 eV on average, and was usually too wide.", "Coordinates of k are in the reciprocal axes of the conventional cell.", "The remaining notes are on the crystal's structure and ground state.", "In our tests on five chlorides and bromides, the gap in r²SCAN with a U was up to 1.5 eV too narrow.", "r²SCAN+U+rVV10 can choose the wrong magnetic order, or give one to a crystal that really has none."], "caution": "The crystal's structure or ground state is in some doubt; see the notes after the results.", "structure": {"cell": {"a": 6.118, "c": 7.387}, "sites": [["Rb", "1a", 0, 0, 0], ["Ni", "1d", "1/3", "2/3", 0.5], ["Rh", "1f", "2/3", "1/3", 0.5], ["Cl", "6l", 0.3639, 0.0073, 0.3192]], "relaxed_in": "r²SCAN+U+rVV10 (U = 2.4 eV on Ni)", "starting_structure": "a calculated one from the Alexandria database"}, "values": {"refractive_index_at_long_wavelengths": 1.85, "electronic_permittivity": 3.43, "refractive_index_at_589_nm": 1.91, "refractive_index_at_589_nm_by_polarisation": {"across c": 1.93, "along c": 1.86}, "birefringence_at_long_wavelengths": 0.059, "birefringence_at_589_nm": 0.075, "abbe_number": 20, "onset_of_direct_absorption_at_1_per_μm_eV": 3.64, "onset_above_band_gap_eV": 0.05, "onset_of_direct_absorption_at_10_per_μm_eV": 3.71, "direct_absorption_at_589_nm_per_μm": 0, "efficiency_of_an_ideal_solar_cell_0.5_μm_thick_by_direct_absorption_percent": 0.7}, "ground_state": {"method": "r²SCAN+U+rVV10", "program": "dft", "energy_above_hull_meV_per_atom": 37, "magnetic_order": "ferromagnetic", "kind_of_order_is_decided_in_this_method": false}, "notes_on_the_results": {"notes": ["Every transition is moved up by 1.34 eV, which makes the least direct gap 3.63 eV, as in HSE06. The band gap in HSE06 is 3.59 eV, and without a phonon or the flip of a spin nothing is absorbed between the two.", "The transition across r²SCAN+U+rVV10's least direct gap, at a point near k = (0.24, 0.21, 0.31), is weak: its Kane energy 2|p|²/m is 0.02 eV, as a mean over polarisations (0.03 across c and 0.00 along c). The first transition at that point whose mean Kane energy is 1 eV or more lies 1.91 eV higher. But absorption is strong just above that gap, so the transition across the least direct gap doesn't describe the edge.", "The polarisations' onsets lie close together: their spread, from where one reaches 1 per μm to where all do, is 0.02 eV.", "Up to 11 eV, the mean ε₂, smoothed by 0.1 eV, has peaks of 1.5 at 3.8 eV, 5.2 at 5.6 eV and 4.1 at 6.4 eV.", "The remaining notes are on the crystal's structure and ground state.", "The magnetic order is undecided, since the lowest states are too close to rank with confidence."]}, "run_times": {"this_property": ["HSE06 single point with band energies (9 atoms, 48 k-points, bands at 4 k-points, spin-polarised): 90 s on 16 vCPUs (Intel Xeon).", "r²SCAN+U+rVV10 single point with independent-particle optics (9 atoms, 192 k-points, 98 bands, k·p interpolation between the k-points, spin-polarised): 3.6 min on 4 vCPUs (Intel Xeon).", "r²SCAN+U+rVV10 single point with independent-particle optics (9 atoms, 192 k-points, 1 k-point for the optics, 27 empty bands, spin-polarised): 2.8 min on 4 vCPUs (Intel Xeon).", "Together these used 50 vCPU-minutes."]}}